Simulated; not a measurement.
{"formula": "NaAlAs2O7", "space_group": "P2_1/c", "property": "electric field gradients and quadrupole couplings", "method": {"name": "r²SCAN", "program": "dft", "known_error": "In our tests on 74 crystals, 83 quadrupole couplings of various elements lay typically 10% from the measured ones, and within 25% four times in five, though small ones can be far off."}, "notes": ["The gradients are for atoms at rest. Vzz is the tensor's principal value of largest size. A coupling is the size of eQVzz/h, for the isotope's tabulated quadrupole moment Q (Stone, IAEA, INDC(NDS)-0833, 2021). A site's number counts its element's sites in the structure's order.", "The remaining notes are on the crystal's structure and ground state.", "The gap in r²SCAN is typically 20 to 30% too narrow, by our tests."], "caution": "Some of these results are doubtful; see the notes after them.", "values": {"sites": {"Na": {"Vzz_1e21_V_per_m2": -1.45, "asymmetry": 0.97, "isotope": "23Na", "quadrupole_coupling_size_MHz": 3.63, "highest_NQR_line_MHz": 2.08}, "Al": {"Vzz_1e21_V_per_m2": 0.64, "asymmetry": 0.71, "isotope": "27Al", "quadrupole_coupling_size_MHz": 2.26, "highest_NQR_line_MHz": 0.628}, "As1": {"Vzz_1e21_V_per_m2": 11.4, "asymmetry": 0.22, "Vzz_axis": "towards a neighbouring O", "isotope": "75As", "quadrupole_coupling_size_MHz": 85.8, "highest_NQR_line_MHz": 43.2}, "As2": {"Vzz_1e21_V_per_m2": 16.8, "asymmetry": 0.2, "Vzz_axis": "towards a neighbouring O", "isotope": "75As", "quadrupole_coupling_size_MHz": 127, "highest_NQR_line_MHz": 63.7}, "O1": {"Vzz_1e21_V_per_m2": 14.2, "asymmetry": 0.33, "isotope": "17O", "quadrupole_coupling_size_MHz": 8.82, "highest_NQR_line_MHz": 2.59}, "O2": {"Vzz_1e21_V_per_m2": 14.0, "asymmetry": 0.21, "isotope": "17O", "quadrupole_coupling_size_MHz": 8.66, "highest_NQR_line_MHz": 2.58}, "O3": {"Vzz_1e21_V_per_m2": 14.5, "asymmetry": 0.2, "isotope": "17O", "quadrupole_coupling_size_MHz": 8.98, "highest_NQR_line_MHz": 2.67}, "O4": {"Vzz_1e21_V_per_m2": 13.6, "asymmetry": 0.71, "isotope": "17O", "quadrupole_coupling_size_MHz": 8.41, "highest_NQR_line_MHz": 2.34}, "O5": {"Vzz_1e21_V_per_m2": 14.4, "asymmetry": 0.18, "isotope": "17O", "quadrupole_coupling_size_MHz": 8.93, "highest_NQR_line_MHz": 2.66}, "O6": {"Vzz_1e21_V_per_m2": 14.6, "asymmetry": 0.25, "isotope": "17O", "quadrupole_coupling_size_MHz": 9.05, "highest_NQR_line_MHz": 2.68}, "O7": {"Vzz_1e21_V_per_m2": 14.5, "asymmetry": 0.36, "isotope": "17O", "quadrupole_coupling_size_MHz": 8.98, "highest_NQR_line_MHz": 2.63}}}, "structure": {"cell": {"a": 6.932, "b": 8.127, "c": 9.558, "beta": 107.58}, "sites": [["Na", "4e", 0.1922, 0.1389, 0.0306], ["Al", "4e", 0.2798, 0.726, 0.9939], ["As", "4e", 0.0568, 0.5358, 0.2024], ["As", "4e", 0.4847, 0.0885, 0.7078], ["O", "4e", 0.073, 0.6831, 0.0844], ["O", "4e", 0.0986, 0.6051, 0.3744], ["O", "4e", 0.1655, 0.5593, 0.8529], ["O", "4e", 0.2319, 0.1254, 0.7128], ["O", "4e", 0.3751, 0.5912, 0.6168], ["O", "4e", 0.4668, 0.5962, 0.1331], ["O", "4e", 0.4797, 0.7448, 0.8962]], "relaxed_in": "r²SCAN", "starting_structure": "a measured one from the Crystallography Open Database"}, "ground_state": {"method": "r²SCAN", "program": "dft", "energy_above_hull_meV_per_atom": 0, "magnetic_order": "none"}, "notes_on_the_results": {"notes": ["By Löwdin's projections, As1's p orbital along the axis of Vzz holds 0.65 electrons, and the two across it 0.66 each on average; As2's p orbital along the axis of Vzz holds 0.64 electrons, and the two across it 0.66 each on average. These counts move charge from anions to cations, so they compare only between sites with like neighbours, and to about 0.03 electron. In our tests an imbalance of under 0.2 electron followed the gradient poorly.", "Where the asymmetry is near 1, Vzz's sign and axis say little."]}, "run_times": {"this_property": ["r²SCAN single point with electric field gradients (44 atoms, 72 k-points): 16 s on 16 vCPUs (AMD EPYC).", "r²SCAN single point (44 atoms, 72 k-points): 25 s on 16 vCPUs (AMD EPYC).", "Together these used 11 vCPU-minutes."]}}